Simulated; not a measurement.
{"formula": "RbRhF4", "space_group": "I4/mcm", "property": "band gap", "method": {"name": "HSE06, without phonons or spin–orbit coupling, but for the values that name the coupling", "program": "dft", "known_error": "In our tests on 13 compounds of Ru, Rh or Os without moments, to which it gave under 2.3 eV, HSE06's gap was always wider than the measured one, by 0.35 eV on average."}, "notes": ["If this gap lies between the filled and the empty d levels of Rh, excitations within that shell can absorb light far below it.", "Coordinates of k are in the reciprocal axes of the conventional cell."], "caution": "The crystal's structure or ground state is in some doubt; see the notes after the results.", "values": {"band_gap_eV": 2.76, "gap_type": "direct", "valence_top_at": "Γ", "conduction_bottom_at": "Γ", "least_direct_gap_eV": 2.76, "band_gap_with_spin_orbit_eV": 2.69}, "structure": {"cell": {"a": 5.333, "c": 13.088}, "sites": [["Rb", "4b", 0, 0.5, 0.25], ["Rh", "4c", 0, 0, 0], ["F", "8f", 0, 0, 0.1502], ["F", "8h", 0.1667, 0.6667, 0]], "relaxed_in": "r²SCAN", "starting_structure": "a calculated one, made by putting other elements into a structure from the Materials Project or the Crystallography Open Database and relaxing it with the learned potential PET-OMat"}, "ground_state": {"method": "r²SCAN", "program": "dft", "energy_above_hull_meV_per_atom": 14, "band_gap_eV": 1.04, "magnetic_order": "none"}, "notes_on_the_results": {"notes": ["The conduction bands are as low at the zone-boundary point k = (0, 0, 1), to within 0.01 eV.", "The gap with spin–orbit coupling is HSE06's, less the 0.07 eV that the coupling takes from the gap in r²SCAN on this structure.", "The remaining notes are on the crystal's structure and ground state.", "Another structure of this formula, one from Alexandria in space group C2/c, lies 13 meV per atom below the crystal."]}, "run_times": {"this_property": ["HSE06 single point with band energies (12 atoms, 75 k-points, bands at 5 k-points): 20 s on 16 vCPUs (Intel Xeon).", "r²SCAN+SOC single point with band energies (12 atoms, 75 k-points, with a search for the band edges over many further k-points): 14 s on 16 vCPUs (Intel Xeon).", "Together these used 9.1 vCPU-minutes.", "Of these, the runs added for a study of the band edges with spin–orbit coupling (methods run: r²SCAN+SOC) used 3.7 vCPU-minutes.", "A calculation may also rest on runs that weren't added for it."]}}